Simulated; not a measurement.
{"formula": "CsKCeS3", "space_group": "C2/c", "property": "orbital make-up of the electronic states", "method": {"name": "r²SCAN+rVV10, with Löwdin's projections of the states", "program": "our DFT code", "known_error": "In our tests on 61 crystals, our DFT code and VASP agreed within 0.05 eV on a centre and 1 point on a share nine times in ten, but another choice of orbitals often changes a share by 10 to 60% of itself, and typically moves a centre by 0.1 eV, or by 0.3 for an early metal's d and 0.7 for a metal's p."}, "notes": ["Our DFT code projects the states on free atoms' orbitals, made orthogonal by Löwdin's method, and our own script averages over energy, so counts and shares are approximate.", "A shell's centre is the mean energy of the middle 80% of its filled states, over all its element's atoms, and its marks are the means around their 10% and 90% points. Its count includes its share of the bonds, so a formally empty shell has one too.", "Energies are from the valence-band top, and states are counted down to −12 eV, or −17 for Cs 5p, K 3p, Ce 5d and S 3p. A shell may have gaps between its marks, so its centre is a mean and needn't be a level. Weight in a distant band can pull a mark far out, and the centre too.", "The shares of the highest filled and the lowest empty state are means over any states that are degenerate with them. Those within 0.3 eV can differ, since a flatter band nearby can outweigh that state.", "The rest of the states lies in shells that aren't named, such as most elements' outer s, or in no orbital, as between the atoms. Most metals' empty p shells aren't projected on, so their neighbours' counts and shares take in part of that weight.", "The empty d shell of Cs isn't projected on, so the other atoms' shares take in part of that weight.", "The d shell of Ce is wide enough to take in part of the neighbours' states, so its weight in the filled states can be too high.", "These states are calculated without spin–orbit coupling, which would split Ce 4f and Cs 5p.", "The remaining notes are on the crystal's structure and ground state.", "r²SCAN leaves the 4f electron of trivalent Ce at the Fermi level, which can make an insulator a metal. A partly filled 4f shell has several states in r²SCAN, and a calculation can end in one that is up to 0.1 eV per atom above the lowest.", "The gap in r²SCAN+rVV10 is typically 20 to 30% too narrow, by our tests."], "caution": "The crystal's structure or ground state is in some doubt; see the notes after the results.", "structure": {"cell": {"a": 7.487, "b": 15.294, "c": 7.331, "beta": 103.59}, "sites": [["Cs", "4e", 0, 0.2464, 0.25], ["K", "4e", 0, 0.9209, 0.25], ["Ce", "4e", 0, 0.5567, 0.25], ["S", "4e", 0, 0.7221, 0.25], ["S", "8f", 0.2182, 0.4524, 0.5008]], "relaxed_in": "r²SCAN+rVV10", "starting_structure": "a calculated one from the Alexandria database"}, "values": {"filled_shells": {"Cs 5p": {"electrons_per_atom": 6.0, "centre_eV": -7.45, "lower_mark_eV": -7.5, "upper_mark_eV": -7.3}, "K 3p": {"electrons_per_atom": 6.0, "centre_eV": -12.63, "lower_mark_eV": -12.7, "upper_mark_eV": -12.4}, "Ce 5d": {"electrons_per_atom": 2.2, "centre_eV": null, "lower_mark_eV": null, "upper_mark_eV": -0.8}, "Ce 4f": {"electrons_per_atom": 1.0, "centre_eV": -0.63, "lower_mark_eV": -1.6, "upper_mark_eV": -0.2}, "S 3p": {"electrons_per_atom": 4.8, "centre_eV": -1.02, "lower_mark_eV": -1.9, "upper_mark_eV": -0.3}}, "shares_within_0.3_eV_of_the_valence_band_top_percent": {"S 3p": 85, "Ce 4f": 9, "Ce 5d": 2, "the rest": 3}, "shares_within_0.3_eV_of_the_conduction_band_bottom_percent": {"Ce 4f": 95, "S 3p": 3, "Ce 5d": 1, "the rest": 1}, "shares_of_the_highest_filled_state_percent": {"S 3p": 88, "Ce 4f": 9, "Ce 5d": 1, "the rest": 2}, "shares_of_the_lowest_empty_state_percent": {"Ce 4f": 98, "S 3p": 1, "the rest": 1}}, "ground_state": {"method": "r²SCAN+rVV10", "program": "our DFT code", "energy_above_hull_meV_per_atom": 94, "magnetic_order": "none"}, "notes_on_the_results": {"notes": ["Part of Ce 5d lies far down, among the s bands, which pull its lower mark down to −10.6 eV, and can pull its centre too, which comes out at −2.50 eV, so neither is given as a value.", "The highest energy at which Cs 5p holds most of the states is −7.23 eV, and the next band begins 4.90 eV above that. The highest energy at which K 3p holds most of the states is −12.53 eV, and the next band begins 1.25 eV above that.", "The remaining notes are on the crystal's structure and ground state.", "Its Ce comes out tetravalent, with no moment, which is doubtful in a compound without N, O, F or Cl: in our tests Ce was trivalent in all 30 such compounds that had a gap and a measured structure, though most of their formulas ask for that. So the real crystal, if it exists, may have moments on Ce, and then a narrower gap or none, whatever the method's usual error."]}, "run_times": {"this_property": ["Our DFT code, r²SCAN+rVV10 single point with density of states (12 atoms, 4×4×4 k-mesh, 648-point k-mesh for the density of states): 77 s on 16 vCPUs (Intel Xeon)."]}}